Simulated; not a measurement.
{"formula": "HoHg3", "space_group": "P6_3/mmc", "property": "plasma frequency and Fermi velocity", "method": {"name": "r²SCAN", "program": "Our DFT code and BoltzTraP2 26.3.1", "known_error": "In our tests on 28 metals, its plasma frequencies missed the measured ones by 13% in the median and were mostly too high, most of all in the magnets Fe and FeSn, at 1.7 and 2.6 times the measured."}, "notes": ["BoltzTraP2 interpolated the bands from 240 irreducible k-points. The sums over the Fermi surface are at 300 K, without spin–orbit coupling. The plasma frequency is Drude's, unscreened. All electrons are taken to have one mean free path λ, which isn't calculated. Correlations that make electrons heavier are left out.", "The remaining notes are on the crystal's structure and ground state.", "Ho is calculated as trivalent, with its 4f electrons held in the core, so their moment and levels are left out. Its PAW file is pslibrary's, regenerated with an added f projector that was set by agreement with VASP.", "The ground state's values with spin–orbit coupling are our DFT code's without it, plus the changes that VASP finds in r²SCAN, since our DFT code can't add it with our PAW files that hold 4f electrons in the core."], "values": {"plasma_frequency_eV": 5.29, "rms_fermi_velocity_1e5_m_per_s": 7.56, "resistivity_times_mean_free_path_1e-16_ohm_m2": 13.9, "lowest_plasma_frequency_eV": 5.05, "highest_plasma_frequency_eV": 5.41, "resistivity_times_mean_free_path_along_best_axis_1e-16_ohm_m2": 13.4, "resistivity_times_mean_free_path_along_worst_axis_1e-16_ohm_m2": 14.9}, "structure": {"cell": {"a": 6.568, "c": 4.922}, "sites": [["Ho", "2c", "1/3", "2/3", 0.25], ["Hg", "6h", 0.8335, 0.667, 0.25]], "relaxed_in": "r²SCAN", "starting_structure": "a calculated one from the Materials Project"}, "ground_state": {"method": "r²SCAN", "program": "our DFT code", "energy_above_hull_meV_per_atom": 0, "magnetic_order_without_4f_moments": "none"}, "notes_on_the_results": {"notes": ["The plasma frequency is 5.41 eV in the ab plane and 5.05 along c, with a root mean square of 5.29. On their own k-mesh, these sums have 0.43 states per eV and atom at the Fermi level.", "The resistivity times λ is 13.4 × 10⁻¹⁶ Ω m² in the ab plane and 14.9 along c, with a harmonic mean of 13.9."]}, "run_times": {"this_property": ["Our DFT code, r²SCAN single point with band energies, 2 runs (8 atoms, 288 k-points): 20 s (bands at 48 k-points) and 34 s (bands at 112 k-points) on 4 vCPUs (AMD EPYC).", "Our DFT code, r²SCAN single point with band energies, 3 runs (8 atoms, 288 k-points): from 10 s (bands at 240 k-points) to 17 s (bands at 320 k-points) on 16 vCPUs (AMD EPYC), summing to 39 s.", "BoltzTraP2, band interpolation and Boltzmann transport, 3 runs (8 atoms): from 8 s (6 bands, 48 irreducible k-points) to 12 s (5 bands, 240 irreducible k-points) on 4 vCPUs (AMD EPYC), summing to 29 s.", "Together these used 16 vCPU-minutes."]}}